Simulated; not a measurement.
{"subject": "Diffusion of one Ag adatom on Al(111) under 3% of biaxial tension", "series": ["Adatoms on Al(111) under 3% of biaxial tension, in which the adatom changes", "Ag adatoms on Al(111), under strain, in which the biaxial strain changes"], "substrate": "The cell has Al₆₄ and one adatom, in 11.62 × 11.62 Å at 60°, and is 22.4 Å high. It was cut from the fcc crystal (a = 3.990 Å in r²SCAN+rVV10), with close-packed rows along x, and its lowest 32 atoms are held. The clean slab was relaxed in each semilocal method, also from one random shake, which found nothing lower by over 0.02 eV. No other reconstruction was tried, whatever the real face does.", "method": {"r²SCAN+rVV10": "Plane-wave PAW in the DFT code, with a cutoff of 450 eV (the middle of a smooth one), 3 × 3 k-points centred on Γ, Gaussian smearing of 0.15 eV extrapolated to zero, and a dipole correction. Sites and saddles were run without spin, unless a test of each found a lower magnetic state. Each site and saddle is converged to 0.03 eV/Å on DFT's own forces, and each saddle's DFT curvature along its path is negative or nearly zero, unless a doubt says otherwise. Forces had an SCF tolerance of 1e-6 eV an atom, which is looser than the default. Each energy had the default, and the program's search for lower electronic states.", "PBEsol": "Converged in the same way at its own lattice constant (+0.6%), with a cutoff of 420 eV. Its points began at r²SCAN+rVV10's, and it had no search of its own for other sites or paths.", "RPBE": "Converged in the same way at its own lattice constant (+1.9%), with a cutoff of 420 eV. Its points began at r²SCAN+rVV10's, and it had no search of its own for other sites or paths.", "search": "The learned potential PET-MAD-S v1.6.0, corrected to this case's 30 r²SCAN+rVV10 points, proposed the structures. From 6 unlike places it found 2 sites and traced 1 path between sites, and 4 exchanges with one surface atom, of which DFT followed the lowest if it came within about 0.6 eV of the hops. Every energy here is DFT's, but which sites a saddle joins, and the stability of each point in other directions, rest on that corrected potential.", "left_out": "The energies have no zero-point or thermal part, and no spin–orbit coupling. The cell is neutral, and the surface has no defects but those named."}, "known_errors": ["No measurement on a strained, capped, alloyed or partly covered metal was compared. Against 87 measured barriers on flat faces, mostly of metals, r²SCAN+rVV10's median error is 26% (0.08 eV), more often too high than too low, which misses our mark of 20%. Between cases that share an adatom or a substrate and differ by over 0.1 eV, it has the right order in 169 of 186 pairs, with a mean error of 47% of the mean difference. The measurements have errors too, and those of different laboratories sometimes differ severalfold. On the 67 that all three have, the median errors are 25% in r²SCAN+rVV10, 26% in PBEsol and 19% in RPBE.", "Against 26 measured adsorption energies of metal atoms, nearly all on metals, r²SCAN+rVV10's median error is 26% (0.53 eV; always guessing the measured median gives 15%), and it binds too strongly in 21. That misses our mark of 10%.", "A harder search from other starts, begun on another potential, was made for 24 random cases of this sort. It changed none of 31 barriers by over 0.03 eV, and 2 more had a value in only one of the searches. Rearranged structures are only met by chance, and it met one over 0.1 eV below the usual search's lowest in 1 of those cases. In one its lowest site was 1.6 eV (20%) higher.", "In 15 random cases on flat metals, two more layers with a finer k-mesh and more vacuum changed barriers by a mean of 0.01 eV (2% of their mean size) and at most 0.03 eV, and adsorption energies by a mean of 0.04 eV (1% or less of their mean size) and at most 0.14 eV. In 1 case the larger cell gave no barrier. In one more the two cells' lowest sites were unlike structures, 2.8 eV apart.", "In 11 random cases on flat metals, a wider cell changed barriers by a mean of 0.01 eV (3% of their mean size) and at most 0.07 eV, and adsorption energies by a mean of 0.04 eV (1% of their mean size) and at most 0.11 eV. In one more the two cells' lowest sites were unlike structures, 1.1 eV apart."], "meanings": "An adsorption energy is from the clean slab and the free atom, and is negative where the atom binds. A barrier for hopping is the highest saddle on the lowest route that was found from the adatom's lowest site to a copy of it, less that site's energy. A structure counts as rearranged, and not as a site, if an atom of the slab has left its place, or if the adatom lies over 2 Å below where it would touch the slab from above (by covalent radii). In an exchange the adatom takes a surface atom's place, and that atom becomes the adatom. Its barrier also counts from the lowest site.", "energies_eV": {"barrier for hopping, in the easiest direction": {"r²SCAN+rVV10": 0.068, "PBEsol": 0.047, "RPBE": 0.072}, "barrier for exchange with a surface atom": {"r²SCAN+rVV10": 0.516, "PBEsol": 0.409, "RPBE": 0.411}, "adsorption energy": {"r²SCAN+rVV10": -2.492, "PBEsol": -2.596, "RPBE": -1.819}}, "agreement_between_methods": ["The barrier for hopping spans 0.025 eV among these 3 methods, or 40% of their mean size.", "The adsorption energy spans 0.777 eV among these 3 methods, or 34% of their mean size.", "Of the easiest hop and exchange, the easiest hop is lower in r²SCAN+rVV10, PBEsol and RPBE.", "They agree on the sign of each energy that more than one of them gives."], "rates_per_second": {"about": "At 25, 100, 250 and 400 °C, for crossing one copy of that saddle from the site that its barrier counts from, by transition-state theory with no tunnelling or recrossing. Every method takes r²SCAN+rVV10's prefactors, which treat the adatom alone, on a held slab, as a quantum harmonic oscillator. The prefactors haven't been checked against measurements, and an error of 0.1 eV in a barrier changes a rate 49-fold at 25 °C and 5.6-fold at 400 °C.", "hopping, in the easiest direction": {"prefactor": "1.5e12, 1.5e12, 1.5e12, 1.5e12 (from vibrations of 2.1, 2.1 and 3.4 THz at the site, and 3.0 and 3.4 THz across the saddle)", "note": "The barrier is under 3 kT from 25 °C in r²SCAN+rVV10, PBEsol and RPBE. The motion is then no longer by separate hops, and the rate is only a scale.", "r²SCAN+rVV10": "1.1e11, 1.8e11, 3.4e11, 4.7e11", "PBEsol": "2.4e11, 3.5e11, 5.4e11, 6.8e11", "RPBE": "9.2e10, 1.6e11, 3.1e11, 4.4e11", "fastest_over_slowest": "2.6, 2.2, 1.7, 1.5"}, "exchange with a surface atom": {"prefactor": "1.5e12, 1.5e12, 1.5e12, 1.5e12 (assumed to be that for hopping in the easiest direction, so these rates may be tenfold off or more)", "r²SCAN+rVV10": "2.9e3, 1.6e5, 1.6e7, 2.1e8", "PBEsol": "1.9e5, 4.5e6, 1.7e8, 1.3e9", "RPBE": "1.7e5, 4.3e6, 1.7e8, 1.3e9", "fastest_over_slowest": "64, 28, 11, 6.3"}}, "routes_in_r²SCAN+rVV10": {"barrier for hopping, in the easiest direction": "Routes of this height span the whole plane. On the corrected potential one of them has 2 moves, of 1.7 and 1.7 Å, and advances by (-2.9, 0.0) Å.", "barrier for exchange with a surface atom": "On the corrected potential the Al atom that is pushed out ends 3.1 Å from where the adatom was."}, "sites_and_saddles_in_r²SCAN+rVV10": {"lowest site": {"place": "an fcc hollow (above no atom of the second layer)", "nearest_neighbours_A": "3 Al at 2.57", "height_over_the_clean_slab's_outermost_atom_A": 1.87, "most_displaced_atom_of_the_slab": "Al, by 0.16 Å", "adatom's_Bader_charge_e": -0.96, "adatom's_Hirshfeld_moment_muB": 0.0, "change_in_the_work_function_eV": -0.07, "atoms_around_the_adatom_A": "Ag 0.00 0.00 0.00; Al 1.58 -0.91 -1.81; Al 0.00 1.82 -1.81; Al -1.58 -0.91 -1.81; Al 2.91 1.68 -1.86; Al -2.91 1.68 -1.86; Al 0.00 -3.36 -1.86"}, "saddle of the hop": {"energy_over_the_lowest_site_eV": 0.068, "place": "a bridge", "nearest_neighbours_A": "2 Al at 2.50, 1 Al at 2.84", "height_over_the_clean_slab's_outermost_atom_A": 1.8, "most_displaced_atom_of_the_slab": "Al, by 0.27 Å", "adatom's_Bader_charge_e": -0.94, "adatom's_Hirshfeld_moment_muB": 0.0, "change_in_the_work_function_eV": -0.02, "adatom's_rough_share_of_the_motion_along_the_path": 0.92, "atoms_around_the_adatom_A": "Ag 0.00 0.00 0.00; Al -0.78 -1.54 -1.80; Al 0.95 1.45 -1.80; Al -2.01 1.16 -1.65; Al 2.16 -1.25 -1.67; Al -0.63 0.37 -3.97"}, "saddle of the exchange": {"energy_over_the_lowest_site_eV": 0.516, "nearest_neighbours_A": "1 Al at 2.45, 1 Al at 2.52, 1 Al at 2.53", "height_over_the_clean_slab's_outermost_atom_A": 1.33, "most_displaced_atom_of_the_slab": "Al, by 1.88 Å, with its neighbours 1 Ag at 2.45, 2 Al at 2.56 Å", "adatom's_Hirshfeld_moment_muB": 0.0, "change_in_the_work_function_eV": 0.1, "adatom's_rough_share_of_the_motion_along_the_path": 0.48, "atoms_around_the_adatom_A": "Ag 0.00 0.00 0.00; Al -2.11 -1.24 0.03; Al 0.54 2.06 -1.35; Al 2.06 -0.60 -1.34; Al -2.35 1.74 -1.26; Al 0.37 -2.97 -1.27; Al -0.98 1.03 -3.55; Al 0.42 -1.41 -3.55"}, "end of the exchange": {"nearest_neighbours_A": "1 Al at 2.60, 2 Al at 2.66, 2 Al at 2.73, 2 Al at 2.90, 1 Al at 2.96", "height_over_the_clean_slab's_outermost_atom_A": 0.0, "most_displaced_atom_of_the_slab": "Al, by 2.33 Å, with its neighbours 1 Ag at 2.60, 1 Al at 2.62, 1 Al at 2.63 Å", "place": "in the place of the atom that it pushed out", "adatom's_Bader_charge_e": -1.34, "adatom's_Hirshfeld_moment_muB": 0.0, "change_in_the_work_function_eV": 0.12, "atoms_around_the_adatom_A": "Ag 0.00 0.00 0.00; Al -1.64 -0.94 1.79; Al 2.66 -0.19 -0.03; Al 1.16 2.40 -0.03; Al 1.10 -1.04 -2.27; Al -0.35 1.48 -2.27; Al -1.80 2.27 0.02; Al 1.08 -2.70 0.01; Al -1.79 -1.03 -2.11; Al -1.88 -2.91 0.07; Al -3.47 -0.17 0.07; Al 2.57 1.49 -2.29"}, "other site 1": {"energy_over_the_lowest_site_eV": 0.015, "place": "an hcp hollow (above an atom of the second layer)", "nearest_neighbours_A": "3 Al at 2.56", "height_over_the_clean_slab's_outermost_atom_A": 1.88, "most_displaced_atom_of_the_slab": "Al, by 0.14 Å", "adatom's_Bader_charge_e": -0.98, "adatom's_Hirshfeld_moment_muB": 0.0, "change_in_the_work_function_eV": -0.04, "atoms_around_the_adatom_A": "Ag 0.00 0.00 0.00; Al 1.56 0.90 -1.82; Al -1.56 0.90 -1.82; Al 0.00 -1.80 -1.82; Al 0.00 3.37 -1.87; Al 2.92 -1.69 -1.87; Al -2.92 -1.69 -1.87; Al 0.00 0.00 -4.04"}}, "clean_surface": {"work_function_eV": {"r²SCAN+rVV10": 4.02, "PBEsol": 3.98, "RPBE": 3.85}}, "free_atom": {"moment_muB": {"r²SCAN+rVV10": 1.0, "PBEsol": 1.0, "RPBE": 1.0}}, "run_times": ["r²SCAN+rVV10 relaxation of a bulk metal in the DFT code (1 atoms): 7 s on 8 vCPUs (AMD EPYC).", "r²SCAN+rVV10 relaxation of a clean slab (64 atoms): 92 s on 16 vCPUs (AMD EPYC).", "search for sites and paths on the learned potential PET-MAD-S v1.6.0 (65 atoms): 344 s on 8 vCPUs (AMD EPYC).", "r²SCAN+rVV10 single points that steer the search in the DFT code, 5 runs (65 atoms): 7 to 15 s each on one H100.", "search for sites and paths on the learned potential PET-MAD-S v1.6.0, corrected to the DFT points so far, 5 runs (65 atoms): 165 to 547 s each on 8 vCPUs (AMD EPYC, Intel Xeon).", "r²SCAN+rVV10 points that settle a minimum, and its search for lower states, in the DFT code, 4 runs (65 atoms): 23 to 57 s each on one H100.", "r²SCAN+rVV10 points that settle a saddle, and its search for lower states, in the DFT code, 3 runs (65 atoms): 33 to 45 s each on one H100.", "r²SCAN+rVV10 single point of a clean slab, with the search for lower states, in the DFT code (64 atoms): 151 s on 16 vCPUs (AMD EPYC 9755).", "r²SCAN+rVV10 states of a free atom in the DFT code (1 atoms): 28 s on 8 vCPUs (AMD EPYC).", "r²SCAN+rVV10 single points for the adatom's vibrations in the DFT code, 2 runs (65 atoms): 14 to 23 s each on one H100.", "PBEsol relaxation of a bulk metal in the DFT code (1 atoms): 5 s on 8 vCPUs (AMD EPYC).", "PBEsol relaxation of a clean slab, 2 runs (64 atoms): 7 to 57 s each on 16 vCPUs (AMD EPYC).", "PBEsol single point of a clean slab, with the search for lower states, in the DFT code (64 atoms): 96 s on 16 vCPUs (Intel Xeon 6975P-C).", "PBEsol states of a free atom in the DFT code (1 atoms): 9 s on 8 vCPUs (AMD EPYC).", "PBEsol points that settle a minimum, and its search for lower states, in the DFT code, 2 runs (65 atoms): 28 s each on one H100.", "PBEsol points that settle a saddle, and its search for lower states, in the DFT code, 2 runs (65 atoms): 25 to 35 s each on one H100.", "RPBE relaxation of a bulk metal in the DFT code (1 atoms): 6 s on 8 vCPUs (AMD EPYC).", "RPBE relaxation of a clean slab, 2 runs (64 atoms): 11 to 60 s each on 16 vCPUs (AMD EPYC, Intel Xeon).", "RPBE single point of a clean slab, with the search for lower states, in the DFT code (64 atoms): 108 s on 16 vCPUs (AMD EPYC 9755).", "RPBE states of a free atom in the DFT code (1 atoms): 10 s on 8 vCPUs (AMD EPYC).", "RPBE points that settle a minimum, and its search for lower states, in the DFT code, 2 runs (65 atoms): 20 to 30 s each on one H100.", "RPBE points that settle a saddle, and its search for lower states, in the DFT code, 2 runs (65 atoms): 28 to 33 s each on one H100."]}